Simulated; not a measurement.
{"formula": "MgTiO3", "space_group": "R-3", "property": "the band gap in the modified Becke–Johnson potential, a semilocal stand-in for a hybrid", "method": {"name": "the mBJ potential, starting from the crystal as relaxed in r²SCAN", "program": "VASP 6.6.1", "run_in": "mBJ", "in_general": "Tran and Blaha's potential (2009) is made for gaps. It is self-consistent on the ground state's structure and magnetic order, without spin–orbit coupling. In our tests against measured gaps, it erred by 0.2 eV without bias for 29 common s–p semiconductors, where r²SCAN was 0.55 too low. mBJ averaged 0.7 too low for wide-gap insulators, 0.4 for empty d shells and 1.3 for copper(I). Open d shells can be far off. VASP gives the potential and its levels, and our own scripts find the band edges.", "caveats": ["The authors of mBJ fitted its two parameters to the measured band gaps of 23 solids, and this crystal may have been among them."]}, "values": {"band_gap_in_mBJ_in_eV": 4.45, "excess_of_the_least_direct_gap_over_the_band_gap_in_mBJ_in_eV": 0.01}, "structure": {"cell": {"a": 5.054, "c": 13.879}, "sites": [["Mg", "6c", 0, 0, 0.1454], ["Ti", "6c", 0, 0, 0.356], ["O", "18f", 0.0177, 0.3717, 0.92]], "relaxed_in": "r²SCAN", "starting_structure": "a measured one from the Crystallography Open Database"}, "notes_on_the_results": {"notes": ["Band gap in mBJ, by VASP, on the structure that r²SCAN gave: 4.45 eV, indirect, from a point near k = (0.43, −0.41, 0.34) to a point near k = (0.08, 0.42, 0.54). At their nearest, the two edges' k-points lie 0.16 Å⁻¹ apart. The least direct gap is 4.46 eV, at a point near k = (0.02, 0.44, 0.38). Here k is in the reciprocal axes of the conventional cell.", "The potential's strength c, which follows from the cell's mean of |∇ρ|/ρ, is 1.44. Becke and Johnson's own potential has c = 1.", "Band gap in r²SCAN itself, by our DFT code in the ground state: 4.06 eV, indirect, from a point near k = (0.43, −0.41, 0.33) to a point near k = (0.17, 0.33, 0.46)."]}, "run_times": {"this_calculation": ["VASP, mBJ ground state and band-edge search (10 atoms, 98 k-points): 2.7 min on 16 vCPUs (AMD EPYC)."]}}